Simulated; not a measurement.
{"formula": "LaScPd4", "space_group": "Cmcm", "property": "plasma frequency and Fermi velocity", "method": {"name": "r²SCAN", "program": "The DFT code and BoltzTraP2 26.3.1", "known_error": "In our tests on 28 metals, its plasma frequencies missed the measured ones by 13% in the median and were mostly too high, most of all in the magnets Fe and FeSn, at 1.7 and 2.6 times the measured."}, "notes": ["BoltzTraP2 interpolated the bands from 2926 irreducible k-points. The sums over the Fermi surface are at 300 K, without spin–orbit coupling. The plasma frequency is Drude's, unscreened. All electrons are taken to have one mean free path λ, which isn't calculated. Correlations that make electrons heavier are left out."], "structure": {"cell": {"a": 4.128, "b": 19.819, "c": 5.605}, "sites": [["La", "4c", 0, 0.2835, 0.25], ["Sc", "4c", 0, 0.5712, 0.25], ["Pd", "4a", 0, 0, 0], ["Pd", "4c", 0, 0.4324, 0.25], ["Pd", "8f", 0, 0.1406, 0.0021]], "relaxed_in": "r²SCAN", "starting_structure": "a calculated one from the Alexandria database"}, "values": {"plasma_frequency_eV": 2.69, "rms_fermi_velocity_1e5_m_per_s": 3.75, "resistivity_times_mean_free_path_1e-16_ohm_m2": 29.5, "lowest_plasma_frequency_eV": 2.48, "highest_plasma_frequency_eV": 2.94, "resistivity_times_mean_free_path_along_best_axis_1e-16_ohm_m2": 22.6, "resistivity_times_mean_free_path_along_worst_axis_1e-16_ohm_m2": 37.4}, "ground_state": {"method": "r²SCAN", "program": "dft", "energy_above_hull_meV_per_atom": 61, "magnetic_order": "none"}, "notes_on_the_results": {"notes": ["The plasma frequency is 2.94 eV along c, 2.65 along b and 2.48 along a, with a root mean square of 2.69. On their own k-mesh, these sums have 0.38 states per eV and atom at the Fermi level.", "The resistivity times λ is 22.6 × 10⁻¹⁶ Ω m² along c, 32.6 along a and 37.4 along b, with a harmonic mean of 29.5."]}, "run_times": {"this_property": ["r²SCAN single point with band energies, 13 runs (12 atoms, 200 k-points): from 21 s (bands at 68 k-points) to 45 s (bands at 320 k-points) on 16 vCPUs, summing to 6.7 min.", "BoltzTraP2, band interpolation and Boltzmann transport, 5 runs (12 atoms, 4 bands): from 3 s (68 irreducible k-points) to 61 s (2,926 irreducible k-points) on 4 vCPUs (AMD EPYC), summing to 81 s.", "Together these used 1.9 vCPU-hours."]}}